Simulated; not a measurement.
{"material": "amorphous SiO₂/largely crystalline HfO₂ with an oxide layer of 75% Ge and 25% Nb", "family": "dipole layers between amorphous silica and largely crystalline hafnia", "design": {"dopant": "Nb", "codopant": "Ge", "share": 75}, "added_cations_1e14_per_cm2": {"Ge": 5.44, "Nb": 1.81}, "method": "Learned potentials made this structure. NEP89 quenched the two films, and PET-MAD relaxed them, and then, with every mass set to 25 u, melted the middle of the stack at 5000 K, held it at 3200 K for 4.5 ps, cooled it to 1400 K in 9 ps and then to 100 K, and relaxed it. r²SCAN at 500 eV (PAW, Γ point, dipole correction) then relaxed it for up to 12 steps, towards 0.12 eV/Å. Atoms tagged 0 stayed where the potentials put them, and those tagged 2 moved as one body. The undoped stacks' and crystalline oxides' values were calculated beforehand in the DFT code, with the same PAW files. A threshold shift is the vacuum step of a blank, which is the same stack with a layer of HfO₂, less this stack's.", "check_against_measurements": "This method missed its check: for six elements, differences between mean shifts were 0.32 V off, where 0.25 was allowed and predicting no change gives 0.44. That supports a large change's direction, and not its size. The other quantities are unchecked. No measured shift was compared for Ge. No measured shift was compared for Nb.", "limits": "There is no silicon channel, gate metal or fixed charge, and the layer was put at the interface by hand. The potentials have no explicit long-range electrostatics. PET-MAD's energies favour large dipoles more than r²SCAN's do, so it probably exaggerates differences between layers. The slab's free faces can set its gap. The melt's height is fixed by an assumed volume for each oxide, which the added thickness mostly repeats.", "note": "This is one small glass. Its step scatters from glass to glass by 0.6 to 1.2 V, depending on the layer, so only the mean of many is a prediction. A state's shares are as the DFT code divides it among the atoms, and another division would give other shares.", "zero_of_the_shifts": "The blank only adds HfO₂ to HfO₂, which should shift nothing, yet its vacuum step lies 0.26 ± 0.05 V from that of the stack with no layer, for an unknown cause. So the zero of these shifts is unsure by about that much, and those from the blank were mostly more negative than the measured ones. This layer's mean shift is negative from the blank and positive from the stack with no layer, so the calculation doesn't show which way it moves a threshold.", "threshold_shift_of_all_cells_V": {"mean": -0.084, "standard_error": 0.078, "cells": 128, "mean_from_the_stack_with_no_layer": 0.18}, "r2SCAN": {"vacuum_step_hafnia_less_silica_eV": -0.31, "slab_gap_eV": 3.68, "highest_filled_state_shares": {"Si": 0.0, "O": 0.94, "Hf": 0.05, "Ge": 0.0, "Nb": 0.0}, "lowest_empty_state_shares": {"Si": 0.01, "O": 0.34, "Hf": 0.05, "Ge": 0.03, "Nb": 0.57}, "threshold_shift_V": -0.086, "largest_force_left_eV_per_angstrom": 0.077, "dopants": {"Ge": {"effective_coordination_number": 4.09, "oxygen_bond_angstrom": 1.775, "share_of_its_oxygens_on_Si": 0.29, "share_of_its_oxygens_on_Hf": 0.67}, "Nb": {"effective_coordination_number": 4.52, "oxygen_bond_angstrom": 1.908, "share_of_its_oxygens_on_Si": 0.27, "share_of_its_oxygens_on_Hf": 0.64}}, "Si_O_Si_bridges": 41, "oxygens_on_one_Si": 14, "O_O_bonds": 0}, "structure_from_the_learned_potentials": {"cell_angstrom": [10.5, 10.5, 30.0], "elements": "Si O O Si Si Si Si O O Si Si O Si O O O O O O Si O O Si O O O O Si O Si O Si O O O O O O Si O O O Si O Si O Si Si O Si O Si Si O O Si O O O O O O O Si O Si O O O O O O O O O O Hf O O O O O O Hf Hf O Hf Hf Hf Hf O Hf O O Hf Hf Hf O O O O O O Hf Hf O O O O O O O Hf O O Hf O O O O O Hf O Hf O O O O O O O Hf O Hf O Hf Hf O O O Hf O Hf Hf Ge O O O O O Nb O O O O Ge O Ge O O O O O O Ge Ge Nb O Ge", "tags": "1110011111001010100011011001101010001010101110000111001010011011011101011112112112111111121112112111212211211121221112212111221212211211211122111111111111111111111111111", "positions_angstrom": [[9.901, 9.179, 13.682], [3.02, 4.951, 10.474], [4.292, 7.795, 10.864], [3.596, 3.694, 6.515], [5.059, 10.08, 8.335], [5.803, 5.166, 13.165], [8.89, 1.404, 14.056], [7.958, 0.032, 17.932], [2.45, 7.657, 17.719], [2.901, 8.128, 11.67], [6.963, 6.134, 8.102], [6.933, 4.547, 8.393], [0.214, 9.39, 10.815], [4.485, 0.013, 5.125], [4.237, 2.603, 20.293], [4.47, 0.942, 7.639], [3.906, 10.401, 15.949], [0.477, 1.61, 7.782], [4.698, 9.013, 7.187], [1.615, 8.083, 6.974], [3.268, 9.186, 12.894], [10.094, 5.885, 9.243], [4.222, 6.594, 6.468], [8.0, 7.787, 15.827], [8.668, 3.833, 10.272], [10.227, 4.294, 7.124], [6.672, 10.283, 8.502], [5.784, 7.128, 10.878], [6.338, 3.64, 13.261], [5.058, 1.201, 6.122], [7.669, 1.426, 12.99], [3.952, 9.093, 5.724], [10.339, 10.5, 9.688], [4.401, 7.62, 5.187], [2.312, 8.982, 5.765], [0.42, 6.954, 6.902], [9.802, 8.574, 17.847], [8.428, 6.353, 7.4], [3.021, 3.733, 9.391], [5.656, 6.439, 7.21], [1.739, 8.773, 10.699], [4.059, 3.789, 8.063], [6.19, 2.015, 13.381], [0.412, 4.953, 11.442], [7.41, 3.321, 9.359], [4.502, 2.638, 5.671], [7.608, 0.792, 7.603], [0.862, 3.185, 7.599], [8.03, 2.126, 8.474], [8.422, 7.659, 11.705], [0.126, 9.859, 12.39], [9.566, 5.154, 10.59], [9.959, 5.845, 7.641], [2.048, 3.235, 6.499], [9.484, 8.328, 10.668], [10.395, 0.1, 8.036], [6.544, 6.948, 9.445], [1.39, 3.783, 9.026], [3.802, 5.15, 5.867], [4.62, 10.375, 9.908], [3.426, 2.374, 10.147], [8.996, 0.065, 7.174], [8.868, 8.074, 13.189], [1.992, 5.188, 11.73], [0.916, 9.347, 7.775], [6.848, 6.65, 15.477], [6.182, 2.628, 10.168], [6.862, 8.105, 11.607], [6.688, 1.162, 6.287], [8.554, 6.076, 11.447], [2.917, 7.122, 7.383], [5.667, 5.689, 11.635], [4.662, 7.598, 18.828], [1.456, 3.511, 20.311], [1.168, 8.658, 20.047], [6.833, 0.3, 24.875], [6.24, 1.1, 16.819], [0.19, 3.635, 16.398], [8.763, 6.077, 23.235], [7.52, 7.559, 18.47], [1.94, 5.64, 15.113], [10.027, 4.036, 22.494], [2.387, 3.289, 17.841], [2.452, 1.445, 16.785], [9.429, 6.662, 18.877], [7.221, 2.798, 17.613], [7.723, 3.704, 19.374], [6.187, 6.78, 19.886], [0.237, 2.383, 21.531], [5.36, 5.877, 23.745], [7.091, 5.285, 16.299], [5.671, 2.357, 21.986], [0.61, 6.027, 19.797], [3.673, 9.468, 23.703], [7.288, 10.476, 20.089], [10.398, 6.002, 21.889], [7.699, 7.655, 22.529], [6.928, 2.078, 20.323], [2.789, 8.281, 15.44], [0.547, 1.579, 17.92], [6.745, 4.878, 24.719], [5.944, 4.787, 19.229], [0.465, 7.578, 22.999], [5.593, 9.919, 23.685], [2.574, 7.144, 19.69], [6.841, 8.582, 20.813], [7.507, 2.743, 22.785], [6.164, 6.285, 21.894], [0.127, 6.439, 16.964], [3.372, 5.215, 19.786], [2.085, 2.54, 22.62], [9.343, 7.615, 21.023], [2.837, 0.612, 22.448], [6.158, 7.947, 23.855], [2.184, 4.024, 12.857], [0.471, 3.457, 18.516], [3.983, 0.059, 20.981], [6.478, 0.332, 22.068], [4.719, 4.164, 22.722], [5.818, 1.589, 14.905], [3.606, 6.608, 24.247], [2.927, 4.142, 21.552], [6.175, 9.498, 16.691], [0.539, 10.298, 18.999], [8.642, 9.334, 23.146], [9.986, 0.868, 22.59], [9.529, 2.806, 19.914], [8.998, 2.464, 24.824], [10.215, 2.165, 13.503], [1.934, 5.703, 22.213], [4.553, 1.354, 23.272], [4.379, 8.439, 16.918], [5.623, 0.234, 18.88], [8.275, 0.993, 23.706], [4.223, 4.854, 16.622], [10.33, 9.367, 21.856], [8.399, 4.12, 23.92], [4.506, 2.034, 17.535], [1.215, 0.736, 20.705], [3.522, 7.677, 21.324], [2.556, 7.736, 23.003], [1.552, 9.667, 22.751], [4.254, 3.981, 18.342], [8.472, 3.898, 16.208], [7.858, 8.867, 17.245], [1.199, 9.955, 16.968], [0.386, 8.402, 14.711], [9.298, 10.235, 20.178], [2.161, 1.282, 12.127], [9.376, 5.102, 14.783], [1.01, 8.191, 16.493], [9.168, 4.627, 18.084], [8.167, 5.602, 20.155], [2.282, 6.715, 12.222], [4.339, 5.196, 13.854], [3.366, 4.581, 15.138], [2.798, 0.331, 18.522], [4.122, 0.923, 19.482], [8.35, 2.079, 15.418], [5.368, 7.199, 15.871], [2.843, 2.872, 15.107], [9.212, 10.379, 14.506], [1.833, 0.642, 14.73], [5.085, 1.409, 12.336], [0.358, 5.22, 15.64], [2.953, 9.779, 14.506], [1.628, 2.246, 13.416], [6.78, 6.229, 13.908], [4.867, 1.517, 10.593]]}, "structure_after_r2SCAN": {"cell_angstrom": [10.5, 10.5, 30.0], "elements": "Si O O Si Si Si Si O O Si Si O Si O O O O O O Si O O Si O O O O Si O Si O Si O O O O O O Si O O O Si O Si O Si Si O Si O Si Si O O Si O O O O O O O Si O Si O O O O O O O O O O Hf O O O O O O Hf Hf O Hf Hf Hf Hf O Hf O O Hf Hf Hf O O O O O O Hf Hf O O O O O O O Hf O O Hf O O O O O Hf O Hf O O O O O O O Hf O Hf O Hf Hf O O O Hf O Hf Hf Ge O O O O O Nb O O O O Ge O Ge O O O O O O Ge Ge Nb O Ge", "tags": "1110011111001010100011011001101010001010101110000111001010011011011101011112112112111111121112112111212211211121221112212111221212211211211122111111111111111111111111111", "positions_angstrom": [[9.989, 9.138, 13.651], [3.039, 4.955, 10.455], [4.327, 7.785, 10.825], [3.596, 3.694, 6.515], [5.059, 10.08, 8.335], [5.911, 5.128, 13.076], [8.98, 1.351, 14.013], [8.117, -0.02, 17.838], [2.594, 7.587, 17.612], [2.937, 8.124, 11.624], [6.963, 6.134, 8.102], [6.933, 4.547, 8.393], [0.249, 9.377, 10.786], [4.485, 0.013, 5.125], [4.403, 2.581, 20.215], [4.47, 0.942, 7.639], [4.053, 10.395, 15.862], [0.477, 1.61, 7.782], [4.698, 9.013, 7.187], [1.615, 8.083, 6.974], [3.318, 9.191, 12.827], [10.12, 5.889, 9.236], [4.222, 6.594, 6.468], [8.117, 7.724, 15.744], [8.691, 3.833, 10.251], [10.227, 4.294, 7.124], [6.672, 10.283, 8.502], [5.823, 7.135, 10.851], [6.469, 3.612, 13.149], [5.058, 1.201, 6.122], [7.761, 1.37, 12.944], [3.952, 9.093, 5.724], [10.362, 10.509, 9.684], [4.401, 7.62, 5.187], [2.312, 8.982, 5.765], [0.42, 6.954, 6.902], [9.924, 8.522, 17.755], [8.428, 6.353, 7.4], [3.028, 3.73, 9.387], [5.656, 6.439, 7.21], [1.769, 8.754, 10.648], [4.059, 3.789, 8.063], [6.292, 1.996, 13.324], [0.44, 4.956, 11.429], [7.418, 3.324, 9.357], [4.502, 2.638, 5.671], [7.608, 0.792, 7.603], [0.862, 3.185, 7.599], [8.03, 2.126, 8.474], [8.457, 7.658, 11.679], [0.186, 9.839, 12.357], [9.595, 5.148, 10.578], [9.959, 5.845, 7.641], [2.048, 3.235, 6.499], [9.508, 8.331, 10.633], [10.395, 0.1, 8.036], [6.579, 6.988, 9.419], [1.39, 3.783, 9.026], [3.802, 5.15, 5.867], [4.614, 10.371, 9.901], [3.443, 2.372, 10.136], [8.996, 0.065, 7.174], [8.934, 8.057, 13.153], [2.02, 5.19, 11.716], [0.916, 9.347, 7.775], [6.963, 6.603, 15.384], [6.187, 2.633, 10.16], [6.894, 8.105, 11.598], [6.688, 1.162, 6.287], [8.58, 6.077, 11.419], [2.917, 7.122, 7.383], [5.732, 5.674, 11.56], [4.802, 7.57, 18.73], [1.629, 3.463, 20.229], [1.315, 8.622, 19.93], [7.0, 0.256, 24.786], [6.404, 1.072, 16.748], [0.334, 3.616, 16.305], [8.93, 6.033, 23.146], [7.649, 7.496, 18.377], [2.072, 5.639, 15.051], [10.194, 3.992, 22.405], [2.539, 3.272, 17.766], [2.593, 1.43, 16.718], [9.574, 6.634, 18.806], [7.371, 2.762, 17.553], [7.878, 3.669, 19.303], [6.311, 6.741, 19.804], [0.405, 2.342, 21.446], [5.528, 5.833, 23.656], [7.198, 5.222, 16.184], [5.828, 2.321, 21.904], [0.769, 5.968, 19.696], [3.841, 9.424, 23.614], [7.435, 10.432, 20.008], [10.564, 5.953, 21.812], [7.867, 7.611, 22.44], [7.092, 2.037, 20.246], [2.922, 8.269, 15.354], [0.707, 1.566, 17.843], [6.912, 4.834, 24.63], [6.1, 4.749, 19.143], [0.632, 7.534, 22.91], [5.76, 9.875, 23.596], [2.715, 7.104, 19.589], [7.002, 8.535, 20.724], [7.674, 2.699, 22.696], [6.328, 6.24, 21.808], [0.254, 6.399, 16.877], [3.537, 5.188, 19.704], [2.252, 2.496, 22.531], [9.51, 7.567, 20.94], [3.004, 0.568, 22.359], [6.326, 7.903, 23.766], [2.22, 4.022, 12.833], [0.625, 3.445, 18.442], [4.152, 0.048, 20.881], [6.646, 0.288, 21.979], [4.886, 4.12, 22.633], [5.927, 1.613, 14.854], [3.774, 6.564, 24.158], [3.096, 4.102, 21.465], [6.319, 9.461, 16.599], [0.668, 10.275, 18.91], [8.809, 9.29, 23.057], [10.153, 0.824, 22.501], [9.698, 2.779, 19.829], [9.165, 2.42, 24.736], [10.302, 2.107, 13.456], [2.101, 5.659, 22.124], [4.721, 1.31, 23.182], [4.522, 8.413, 16.829], [5.788, 0.208, 18.781], [8.442, 0.948, 23.617], [4.34, 4.845, 16.539], [10.5, 9.329, 21.773], [8.567, 4.075, 23.831], [4.663, 2.008, 17.48], [1.36, 0.685, 20.616], [3.672, 7.635, 21.224], [2.724, 7.691, 22.914], [1.719, 9.623, 22.662], [4.409, 3.962, 18.248], [8.604, 3.868, 16.135], [7.99, 8.811, 17.157], [1.326, 9.898, 16.91], [0.508, 8.352, 14.631], [9.442, 10.203, 20.103], [2.238, 1.277, 12.082], [9.495, 5.079, 14.69], [1.15, 8.138, 16.415], [9.292, 4.597, 18.0], [8.318, 5.567, 20.081], [2.318, 6.72, 12.196], [4.449, 5.137, 13.761], [3.48, 4.558, 15.06], [2.956, 0.311, 18.432], [4.29, 0.914, 19.376], [8.455, 2.036, 15.374], [5.491, 7.164, 15.782], [2.968, 2.851, 15.039], [9.303, 10.332, 14.486], [1.942, 0.623, 14.686], [5.153, 1.388, 12.313], [0.481, 5.198, 15.536], [3.078, 9.777, 14.448], [1.709, 2.221, 13.385], [6.885, 6.189, 13.815], [4.881, 1.513, 10.584]]}, "run_times": ["melt and quench of 2 cells with the learned potential PET-MAD, 64 runs (169 atoms): 3,325 to 6,371 s each on 4 vCPUs (AMD EPYC, Intel Xeon).", "r²SCAN relaxation, 128 runs (169 atoms): 109 to 1,990 s each on 16 vCPUs (AMD EPYC, Intel Xeon).", "HSE06 single point, 4 runs (169 atoms): 419 to 728 s each on 16 vCPUs (AMD EPYC, Intel Xeon)."]}